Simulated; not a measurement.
{"step": "SiHBr* → SiH* + Br*", "face": "ZrSi₂(021)", "about": "Part of a network of reactions for the thermal atomic layer deposition of ZrSi2 on itself. The slab was cut from the crystal at rev-vdW-DF2's lattice (a = 3.698, b = 14.789, c = 3.674 Å), and is 8.9 Å thick, with its lowest 56% of atoms held and Si outermost. In rev-vdW-DF2 it had the lowest surface energy, by only 2.8%, of 36 endings of 9 low-index faces that aren't polar, each in its smallest cell, at chemical potentials midway between those of the film's equilibria with its two neighbouring solids. In rev-vdW-DF2's tests of this slab with Cl, CO and an adatom, a finer k-mesh than the energies' moved an energy of adsorption by up to 0.02 eV (1.3%), a wider cell (where the site was the same) by 0.03 eV (2.3%), and more held layers by 0.10 eV (7.1%), where the percentages are of those energies' mean size. By rev-vdW-DF2's static energies this ending would take up more Si even at the film's Si-poor limit, so a lone fragment here binds to a face that would probably be partly covered.", "method": "Plane-wave PAW DFT in our DFT code. rev-vdW-DF2 made the structures and vibrations, from starts that learned potentials proposed, and r²SCAN+rVV10, optB88-vdW and RPBE are single points on those structures. optB88-vdW is close kin to rev-vdW-DF2, so their agreement shows little, and RPBE has no dispersion, so it binds large fragments too weakly. A star marks what is adsorbed. Each fragment is alone in its cell on a clean face, where a film that grows is crowded and rough. Energies are electronic, with no zero-point energy unless they say so. The slab is Zr18Si36, with its lowest 30 atoms held, in a cell of 0.92 nm² by 25 Å, with a dipole correction. Its k-mesh is 2×2 shifted for structures and 3×3 for energies, which are extrapolated from a Gaussian smearing of 0.2 eV. Each energy had a search for lower electronic states. rev-vdW-DF2's also tested for a magnet, and the other methods have spin only where it found one. Wavenumbers are with the slab held still, so by the reduced mass the stretch of a bond to one of its atoms is too low, by up to about half where that atom is much the lighter. Reactants and products are each at their lowest found, and apart, from runs that aren't among those timed here. Atoms count as bonded within 1.22 times the sum of their covalent radii plus 0.1 Å, and hollows of different stacking aren't told apart.", "search": "The learned potential PET-MAD began 18 scans and 40 guesses with the bonds half made, and refined the lowest, which it also tried at 24 other places. Another learned potential climbed from 32 copies of the lowest tops. DFT tried 4 of the lowest paths, and a lower one may exist. Moves between sites and conformers are taken to be faster than the step. One calculator jumped between all these structures, which is the likely cause of any warning on its trajectory's energy.", "known_errors": ["Against 15 barriers of small molecules on Ru, Rh, Ir and NiAl, derived from measurements (three are those of functionals that match molecular beams, one of them RPBE), the mean absolute error was 0.41 eV (46% of the mean size) in rev-vdW-DF2, 0.50 (55%) in r²SCAN+rVV10, 0.35 (39%) in optB88-vdW and 0.16 (18%) in RPBE. On average rev-vdW-DF2 put the 7 from the gas 0.56 eV (77%) too low, the 5 splittings on the surface 0.29 eV (31%) too low and the 3 recombinations 0.28 eV (22%) too high. In rev-vdW-DF2, 29 differences between them of over 0.2 eV (0.87 on average) were 58% off, and 86% had the right sign. So rev-vdW-DF2 missed our pass mark (0.2 eV and 25%, with differences under 50% off and 85% right in sign). RPBE met it. Trends between faces are barely tested. No measured case had a halogen, a precursor or a large ligand, or was on Mo or a silicide.", "A random 162 steps were searched again on PET-MAD alone, about three times as hard and from another seed. In rev-vdW-DF2 its top was over 0.1 eV lower (about 14% of a typical barrier) in 24, and that much higher in 11. Only 10 of the lower ones were converged saddles that lead to the products, and those were at most 0.5 eV lower.", "As a test of the program alone, VASP made r²SCAN+rVV10 single points on the same structures for 1099 steps of smaller fragments without spin. Its barriers differed from our DFT code's by a mean 0.004 eV (0.6% of their mean size), and by at most 0.03."], "outcome": "The top is a saddle that was converged on DFT's forces, with a negative curvature along its mode. DFT relaxations from its two sides gave the structures before and after it. Those could stop at 0.05 eV/Å, so either may be a shelf and no true minimum.", "top_above_the_reactants_eV": {"rev-vdW-DF2": 0.21, "r²SCAN+rVV10": 0.32, "optB88-vdW": 0.25, "RPBE": 0.43, "range": "0.22 eV, 73% of their mean size (0.11 eV without RPBE)"}, "reaction_energy_eV": {"rev-vdW-DF2": -0.87, "r²SCAN+rVV10": -0.95, "optB88-vdW": -0.81, "RPBE": -0.67, "range": "0.28 eV, 34% of their mean size (0.14 eV without RPBE)", "signs": "agree"}, "rates": {"about": "By transition-state theory, at kT/h over the highest in free energy of the top and the two sides, with no tunnelling, diffusion or count of equivalent paths. Where two fragments meet, a constant is per site, and is to be multiplied by both coverages. The adsorbate's atoms vibrate harmonically on a rigid slab, with imaginary modes and those under 50 cm⁻¹ raised to that, which understates the entropy of what is loosely bound.", "°C": [200, 300, 400], "forward": {"rev-vdW-DF2_zero_point_change_to_the_top_eV": -0.02, "rev-vdW-DF2_prefactor_over_the_top_at_300_°C_per_s": "2.2e+12", "log10_rate_constant_per_s": {"rev-vdW-DF2": [10.3, 10.6, 10.9], "r²SCAN+rVV10": [9.2, 9.7, 10.2], "optB88-vdW": [9.9, 10.3, 10.6], "RPBE": [7.9, 8.7, 9.3], "range": [2.4, 1.9, 1.6], "range_without_RPBE": [1.1, 0.9, 0.7]}}, "backward": {"rev-vdW-DF2_zero_point_change_to_the_top_eV": -0.01, "rev-vdW-DF2_prefactor_over_the_top_at_300_°C_per_s": "3.2e+12", "log10_rate_constant_per_s": {"rev-vdW-DF2": [1.0, 3.1, 4.5], "r²SCAN+rVV10": [-1.0, 1.4, 3.0], "optB88-vdW": [1.3, 3.2, 4.6], "RPBE": [0.9, 2.9, 4.3], "range": [2.3, 1.8, 1.6], "range_without_RPBE": [2.3, 1.8, 1.6]}}}, "in_rev-vdW-DF2": {"apart": {"SiHBr*": "Si to 2 Si and 1 Zr", "Br*": "Br to 1 Si and 1 Zr", "SiH*": "Si to 2 Si and 2 Zr"}, "along_the_path": {"before": {"eV_against_the_top_on_the_structures_mesh": -0.07, "parting_Si1–Br3_Å": 2.39, "bonded": "Si to 2 Si and 2 Zr; Br to 1 Zr"}, "top": {"eV_against_the_top_on_the_structures_mesh": 0.0, "parting_Si1–Br3_Å": 2.7, "bonded": "Si to 2 Si and 2 Zr; Br to 1 Si and 1 Zr"}, "after": {"eV_against_the_top_on_the_structures_mesh": -0.96, "parting_Si1–Br3_Å": 4.51, "bonded": "Si to 2 Si and 2 Zr; Br to 1 Si and 1 Zr"}}, "at_the_top": {"bonds_to_the_slab_Å": {"Si1–Si(s)": [2.3, 2.35], "Si1–Zr(s)": [2.84, 3.14], "Br3–Si(s)": [2.82], "Br3–Zr(s)": [2.97]}, "own_bonds_Å": {"Si1–H2": 1.49, "Si1–Br3": 2.7}, "bader_charge_e": -0.54, "bader_charges_e": {"Si1": 0.57, "H2": -0.59, "Br3": -0.52}, "work_function_eV": {"clean": 4.95, "with_it": 4.84}, "d_band_centre_of_the_bonded_atoms_when_clean_eV": 1.29, "largest_move_of_a_slab_atom_Å": 0.14, "wavenumbers_cm-1": "83i 61 79 128 262 302 494 565 2113", "structure_Å": "Si1 0.00 0.00 0.99; H2 -0.25 -0.21 2.45; Br3 1.01 2.43 1.59; Zr(s) 1.53 1.63 -1.22; Zr(s) -0.58 -1.52 -1.33; Si(s) -1.33 1.17 -0.48; Si(s) 1.94 -0.98 0.11; Si(s) 0.90 4.38 -0.43"}}, "run_times": ["a search for a fragment's poses with the learned potential PET-MAD (57 atoms): 104 s on 16 vCPUs (AMD EPYC).", "a search for a step's saddles with the learned potential PET-MAD (57 atoms): 474 s on 16 vCPUs (AMD EPYC).", "rev-vdW-DF2 search for a saddle and its ends in our DFT code, with the learned potential PET-MAD choosing the steps, 2 runs (57 atoms): 153 to 287 s each on 16 vCPUs (AMD EPYC).", "rev-vdW-DF2 relaxation of a slab in our DFT code (54 atoms): 18 s on 16 vCPUs (AMD EPYC).", "rev-vdW-DF2 single point on a slab in our DFT code, with a search for lower electronic states, 3 runs (54 to 57 atoms): 11 to 144 s each on 16 vCPUs (AMD EPYC, Intel Xeon).", "r²SCAN+rVV10 single point on a slab in our DFT code, with a search for lower electronic states, 2 runs (54 to 57 atoms): 86 to 105 s each on 16 vCPUs (AMD EPYC, Intel Xeon).", "optB88-vdW single point on a slab in our DFT code, with a search for lower electronic states, 2 runs (54 to 57 atoms): 24 to 50 s each on 16 vCPUs (AMD EPYC, Intel Xeon).", "RPBE single point on a slab in our DFT code, with a search for lower electronic states, 2 runs (54 to 57 atoms): 16 to 22 s each on 16 vCPUs (AMD EPYC).", "searches for saddles and their ends with a learned potential, and not DFT (57 atoms): 14 s on one shared H100.", "rev-vdW-DF2 force constants of an adsorbate by finite differences in our DFT code (57 atoms): 188 s on 16 vCPUs (AMD EPYC)."]}